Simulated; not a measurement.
{"formula": "Na3BP2", "space_group": "P2_1/c", "property": "relaxed structure and formation energy", "method": {"name": "r²SCAN", "program": "dft", "known_error": "On compounds other than oxides and halides in our tests, it missed measured formation enthalpies by 0.06 eV per atom and volumes by 1.6% on average. Its competing phases and elements may have used one too. Put on one zero, their energies agreed within 0.13 meV per atom in nine of ten, but about one magnetic run in fifty ended in another state."}, "notes": ["A learned potential took the relaxation's first steps, and DFT finished it. No distortion of lower symmetry was looked for, except any that an order of spins or orbitals brings, so the crystal may be unstable against one.", "The hull is built from a list of measured and predicted phases of these elements, in the same method. Most of those were relaxed by a learned potential and then loosely by DFT, which in a few left the potential's cell as it was.", "A label such as Na1 counts that element's sites, in the structure's order.", "The gap in r²SCAN is typically 20 to 30% too narrow, by our tests."], "structure": {"cell": {"a": 6.97, "b": 9.227, "c": 9.112, "beta": 110.91}, "sites": [["Na", "4e", 0.2226, 0.0258, 0.3898], ["Na", "4e", 0.2417, 0.0676, 0.9761], ["Na", "4e", 0.2628, 0.7144, 0.1823], ["B", "4e", 0.226, 0.1715, 0.6821], ["P", "4e", 0.002, 0.7241, 0.3644], ["P", "4e", 0.4475, 0.0605, 0.732]], "relaxed_in": "r²SCAN", "before_relaxation": {"source": "a measured one from the Crystallography Open Database", "space_group": "P2_1/c", "cell": {"a": 6.995, "b": 9.279, "c": 9.159, "beta": 111.03}, "sites": [["Na", "4e", 0.2216, 0.0274, 0.3885], ["Na", "4e", 0.2436, 0.0694, 0.9783], ["Na", "4e", 0.2639, 0.7133, 0.1824], ["B", "4e", 0.2244, 0.1712, 0.6822], ["P", "4e", 0.002, 0.725, 0.3645], ["P", "4e", 0.4461, 0.0621, 0.7314]]}}, "values": {"formation_energy_eV_per_atom": -0.468, "energy_above_hull_meV_per_atom": 6, "cohesive_energy_eV_per_atom": 3.17, "band_gap_eV": 2.3, "gap_is_direct": false, "least_direct_gap_eV": 2.41, "density_g_per_cm3": 1.72, "volume_Å3_per_atom": 22.81, "magnetic_order": "none", "dimensions_of_bonding": 3, "is_polar": false, "nearest_neighbours_Å": {"B–P": 1.77, "Na–B": 2.81, "Na–P": 2.81}, "neighbours": {"Na1": "4 P at 2.93 to 3.15 Å [NaP₄, with angles of 98 to 134°]", "Na2": "2 B at 2.81 and 3.08 Å and 4 P at 2.97 to 3.14 Å [1 more P at 3.53 Å]", "Na3": "4 P (2 at 2.81 and 2 at 2.87 Å) [NaP₄ tetrahedron, angles 106 to 115°]", "B": "2 P at 1.77 and 1.78 Å (177° apart) and 3 Na (1 at 2.81, 1 at 2.98 and 1 at 3.08 Å)", "P1": "1 B at 1.78 Å and 6 Na at 2.87 to 3.15 Å", "P2": "1 B at 1.77 Å and 6 Na at 2.81 to 3.05 Å"}, "shortest_distances_of_other_pairs_Å": {"Na–Na": 3.4}, "lowest_mixture_of_other_formulas": [{"formula": "Na3P", "space_group": "P6_3/mmc", "share_of_atoms": 0.667, "formation_energy_eV_per_atom": -0.469, "structure_is_from": "the Materials Project"}, {"formula": "BP", "space_group": "F-43m", "share_of_atoms": 0.333, "formation_energy_eV_per_atom": -0.484, "structure_is_from": "the Materials Project"}], "energy_above_that_mixture_meV_per_atom": 6}, "measured": ["Measured at an unlisted temperature: a = 6.995 Å, b = 9.279 Å, c = 9.159 Å and β = 111.03° (Zeitschrift für Kristallographie 193, 281, 1990; COD 8103467). The relaxed volume is 1.4% smaller. In the measured cell, the relaxed fractional coordinates put every atom within 0.03 Å of its measured place.", "Measured: density 1.696 g/cm³ (monoclinic, single crystal, X-ray density).", "Measured: volume 23.12 Å³/atom (diffraction)."], "notes_on_the_results": {"notes": ["Through their 4 P, Na1 and Na3 each share edges with 4 Na, and corners with 12 Na (Na–P–Na 78 to 163°). Through its 4 P, Na2 shares edges with 5 Na, and corners with 10 Na (Na–P–Na 78 to 154°). That count leaves out B.", "The formation energy is relative to bcc Na, α-rhombohedral B and black P (measured enthalpies usually start from red P or else from white P, which lies higher).", "An estimate puts this formula's other structure higher. It rests on a stored DFT result in the DFT code's r²SCAN+rVV10, shifted by a fit to the scale of the DFT code's r²SCAN. Only the shift depends on a structure that a learned potential relaxed. The nearest is in space group C2/c, and is estimated to lie about 20 meV per atom higher.", "The relaxed crystal is itself among the listed phases, one from the Materials Project, and the Materials Project or the COD lists a sample in its space group.", "No moments survive from a start with parallel spins.", "The band gap is indirect, from the zone-boundary point k = (0.5, 0, 0) to a point near k = (0.29, 0, −0.15). At their nearest, the two edges' k-points lie 0.26 Å⁻¹ apart. The least direct gap lies at a point near k = (0.33, 0, 0). Here k is in the reciprocal axes of the conventional cell."]}, "run_times": {"relaxation_and_ground_state": ["r²SCAN single point, 2 runs (24 atoms): 9 s (72 k-points) and 10 s (20 k-points, spin-polarised) on 16 vCPUs (AMD EPYC).", "r²SCAN relaxation (24 atoms, 20 k-points, 5 steps): 9 s on 16 vCPUs (AMD EPYC).", "r²SCAN single point with band energies, 3 runs (24 atoms, 20 k-points): from 8 s (bands at 10 k-points) to 14 s (bands at 72 k-points) on 16 vCPUs (AMD EPYC), summing to 33 s.", "Together these used 16 vCPU-minutes."]}}